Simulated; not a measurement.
{"formula": "Cu2Cd0.75Mn0.25SiSe4", "space_group": "Pmn2_1", "property": "random alloy", "of": {"alloy": "Cu2Cd1-xMnxSiSe4", "x": 0.25}, "method": {"name": "r²SCAN on a special quasirandom cell of 128 atoms, at 0 K and without the entropy of mixing; the gap is HSE06's without spin–orbit coupling, from that cell's highest filled level to its lowest empty one", "program": "The DFT code, and icet 4.0 for the arrangement", "known_error": "We have no test on such alloys, and in our tests on seven alloys with a gap and no moments, whose interaction parameters were between 0 and 0.25 eV, those lay 0.03 eV from measured or fitted values on average, usually above."}, "notes": ["In our tests two codes' mixing energies differed by up to 1.3 meV per atom, which here would be 0.06 eV in the interaction parameter.", "Without a U, r²SCAN's gap in a compound with moments on an open d shell can be several times too narrow, or missing.", "r²SCAN can choose the wrong magnetic order for an end member, or give one to a crystal that really has none.", "The cell holds only 4 Mn atoms, so it is a rough stand-in for a random alloy.", "The distances are means over each shared site's 4 nearest atoms."], "values": {"band_gap_eV": null, "mixing_energy_meV_per_atom": 0.6, "interaction_parameter_eV_per_shared_site": 0.027, "formation_energy_eV_per_atom": -0.483, "net_spin_moment_μB_per_atom": 0.0, "mean_sizes_of_spin_moments_in_atomic_spheres_μB": {"Mn": 4.29}, "density_g_per_cm3": 5.31, "volume_Å3_per_atom": 22.23, "volume_above_vegards_law_percent": 0.0, "mean_nearest_neighbour_distances_Å": {"Cd–Se": 2.66, "Mn–Se": 2.56}}, "structure": {"cell": {"a": 7.986, "b": 6.796, "c": 6.552}, "sites": [["Cu", "4b", 0.2521, 0.1757, 0], [{"Cd": 0.75, "Mn": 0.25}, "2a", 0, 0.652, 0.0063], ["Si", "2a", 0, 0.3228, 0.5078], ["Se", "2a", 0, 0.2963, 0.1572], ["Se", "2a", 0, 0.6478, 0.6047], ["Se", "4b", 0.2294, 0.1581, 0.6342]], "relaxed_in": "r²SCAN", "starting_structure": "one between the relaxed Cu2CdSiSe4 and Cu2MnSiSe4, both begun in the structure of Cu2CdSiSe4, which is a calculated one from the Materials Project"}, "ground_state": {"method": "r²SCAN", "program": "dft", "energy_above_hull_meV_per_atom": 1}, "notes_on_the_results": {"notes": ["Its gap in HSE06 has no value. The magnetic cell is over our size limit for HSE06, of about 1370 valence electrons.", "The cell's spins were started in the antiferromagnetic order that was found for Cu2MnSiSe4. No other start was tried, so a lower state may exist, and a real alloy's spins may be disordered. The mixing energy is taken from each end member's own lowest state, which for Cu2CdSiSe4 has no moments.", "The structure is the supercell's average, in Cu2CdSiSe4's symmetry, and the atoms lie up to 0.09 Å from its sites. A learned potential took the relaxation's first steps, and DFT finished it.", "The formation energy is relative to fcc Cu, hcp Cd, antiferromagnetic δ-Mn (lower in r²SCAN than its usual form), diamond Si and trigonal Se.", "The MnSe on the hull lies 40 meV per atom below its usual form, which is in space group Fm-3m (COD 1541251).", "The SiSe₂ on the hull lies 9 meV per atom below a measured form, which is in space group Ibam (COD 2107125)."]}, "run_times": {"this_property": ["r²SCAN single point, 3 runs (16 atoms): from 34 s (120 k-points) to 53 s (128 k-points) on 4 vCPUs (AMD EPYC), summing to 2.1 min.", "r²SCAN relaxation (16 atoms, 54 k-points, 5 steps): 16 s on 16 vCPUs (AMD EPYC).", "r²SCAN single point with band energies (16 atoms, 72 k-points, bands at 93 k-points): 30 s on 16 vCPUs (AMD EPYC).", "r²SCAN single point with band energies (16 atoms, 72 k-points, bands at 4 k-points): 37 s on 4 vCPUs (AMD EPYC).", "The learned potential PET-OMat, first guess at the structure, which DFT may not use (16 atoms): 8 s on 4 vCPUs (AMD EPYC).", "r²SCAN single point, 8 runs (spin-polarised): from 21 s (16 atoms, 3×3×3 k-mesh, light settings) to 46 s (32 atoms, 12 k-points, light settings) on 4 vCPUs (AMD EPYC), summing to 4.0 min.", "r²SCAN single point, 8 runs (spin-polarised): from 18 s (32 atoms, 12 k-points, light settings) to 9.3 min (128 atoms, 18 k-points) on 16 vCPUs (AMD EPYC), summing to 12 min.", "r²SCAN relaxation, 2 runs (spin-polarised): 36 s (16 atoms, 54 k-points, 5 steps) and 10 min (128 atoms, 12 k-points, 4 steps) on 16 vCPUs (AMD EPYC).", "r²SCAN single point with band energies, 4 runs (spin-polarised): from 46 s (32 atoms, 54 k-points, bands at 5 k-points) to 37 min (128 atoms, 18 k-points, bands at 52 k-points) on 16 vCPUs (AMD EPYC), summing to 52 min.", "The learned potential PET-OMat, relaxations of the shaken end members, with the choice of their supercell (128 atoms): 43 s on 4 vCPUs (AMD EPYC).", "icet and the learned potential PET-OMat, search for a special quasirandom structure, and its relaxation to start DFT from (128 atoms): 37 s on 4 vCPUs (AMD EPYC).", "Together these used 21 vCPU-hours.", "Its runs, timed or not, include those on its pure end members."]}}